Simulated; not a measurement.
{"formula": "Li4Ta3NbO12", "space_group": "R3", "property": "lattice thermal conductivity", "of": {"temperature_K": 300}, "method": {"name": "the phonons' Boltzmann equation with three-phonon, four-phonon and isotope scattering, and wave-like tunnelling between branches, on forces from r²SCAN", "program": "The DFT code, phono3py 4.13 and FourPhonon 1.3, with our own scripts for the force constants", "known_error": "In our test of r²SCAN near 300 K on 44 crystals that are bonded in three dimensions, it lay typically 13% above single crystals' measured values and 50% above polycrystals', and one in ten was off by a factor of 2."}, "notes": ["The conductivity is the ordered model's. Scattering by disorder is left out, so the disordered alloy's may be several times lower, above all where it mixes unlike masses.", "The conductivity is a mean over directions, for the perfect lattice as it is at 0 K, whether or not that survives to this temperature.", "The force constants were fitted to the forces in 92 randomly displaced supercells, with Born charges found by perturbation theory with r²SCAN.", "The strongest bonds set the cubic forces' share, which says little of a loosely held atom.", "The carriers' medians are weighted by the heat that each mode carries, and that of the free path needn't be the product of the other two. These medians follow whichever modes still carry the heat, so more scattering can raise them.", "Branches are counted from the lowest at each wavevector.", "The phonons' mesh has 441 wavevectors, and a listed mode's share of the heat is that of all its equivalent wavevectors together. The modes nearest Γ also stand for the longer waves that the mesh misses, so their shares, and those of the lowest frequencies, depend on the mesh.", "Tunnelling between branches is in the conductivity, and is left out of the shares of the heat and of the medians. Tunnelling isn't calculated again for any figure in grains, with one isotope or without four-phonon scattering.", "The grains' walls are taken to scatter every phonon.", "Wavevectors q are in the reciprocal axes of the conventional cell.", "The values leave out spin–orbit coupling.", "The remaining notes are on the crystal's structure and ground state.", "In a wide-gap oxide of Ti, V, Nb, Ta, Mo or W, the gap in r²SCAN is typically 0 to 15% below the measured edge of absorption, by our tests."], "values": {"conductivity_W_per_m_K": 4.6, "conductivity_by_axis_W_per_m_K": {"a": 4.3, "b": 4.3, "c": 5.2}, "isotopically_pure_conductivity_W_per_m_K": 4.6, "conductivity_in_100_nm_grains_W_per_m_K": 3.6, "lattice_thermal_diffusivity_mm2_per_s": 1.5, "isochoric_heat_capacity_MJ_per_m3_K": 2.98, "heat_carriers": {"median_free_path_nm": 24, "median_speed_km_per_s": 3.1, "median_lifetime_ps": 6.8, "percent_of_heat_capacity_that_carries_half_the_heat": 0.81}, "frequency_below_which_heat_is_carried_cm-1": {"50%": 71, "90%": 144}, "percent_of_heat_by_frequency_cm-1": {"0 to 50": 30, "50 to 100": 43, "100 to 150": 18, "150 to 200": 2, "200 to 250": 1, "250 to 300": 1, "300 to 350": 1, "over 350": 4}, "percent_of_heat_by_branch": {"1": 21, "2": 25, "3": 23, "4": 7, "5": 8, "6": 4, "7 to 60": 11}, "modes_that_carry_the_most_heat": [{"branch": 3, "at": "q = (0, 0, 1/3)", "equivalent_wavevectors": 2, "frequency_cm-1": 27, "speed_km_per_s": 6.5, "lifetime_ps": 76, "percent_of_heat": 4.7}, {"branch": 3, "at": "q = (1/7, 0, 0)", "equivalent_wavevectors": 6, "frequency_cm-1": 62, "speed_km_per_s": 5.6, "lifetime_ps": 7.8, "percent_of_heat": 3.6}, {"branch": 2, "at": "q = (0, 1/7, 1/3)", "equivalent_wavevectors": 6, "frequency_cm-1": 45, "speed_km_per_s": 3.8, "lifetime_ps": 18, "percent_of_heat": 3.3}, {"branch": 2, "at": "q = (1/7, 0, 0)", "equivalent_wavevectors": 6, "frequency_cm-1": 42, "speed_km_per_s": 3.8, "lifetime_ps": 15, "percent_of_heat": 3.3}, {"branch": 3, "at": "q = (1/7, 0, 1/3)", "equivalent_wavevectors": 6, "frequency_cm-1": 71, "speed_km_per_s": 5.7, "lifetime_ps": 7.2, "percent_of_heat": 3.0}, {"branch": 1, "at": "q = (1/7, 0, 0)", "equivalent_wavevectors": 6, "frequency_cm-1": 37, "speed_km_per_s": 3.3, "lifetime_ps": 18, "percent_of_heat": 2.8}, {"branch": 2, "at": "q = (1/7, 0, 1/3)", "equivalent_wavevectors": 6, "frequency_cm-1": 40, "speed_km_per_s": 3.1, "lifetime_ps": 18, "percent_of_heat": 2.3}, {"branch": 1, "at": "q = (1/7, 0, 1/3)", "equivalent_wavevectors": 6, "frequency_cm-1": 38, "speed_km_per_s": 3.1, "lifetime_ps": 17, "percent_of_heat": 2.2}], "heat_capacity_weighted_anharmonic_linewidth_percent_of_frequency": 2.7, "cubic_forces_at_classical_thermal_displacements_percent_of_harmonic": 15, "four_phonon_percent_of_heat_carrying_phonons_scattering": 6, "tunnelling_percent_of_conductivity": 13}, "structure": {"cell": {"a": 5.136, "c": 27.638}, "sites": [["Li", "3a", 0, 0, 0], ["Li", "3a", 0, 0, 0.2489], ["Li", "3a", 0, 0, 0.4987], ["Li", "3a", 0, 0, 0.7482], ["Ta", "3a", 0, 0, 0.1405], ["Ta", "3a", 0, 0, 0.3905], ["Ta", "3a", 0, 0, 0.8904], ["Nb", "3a", 0, 0, 0.6402], ["O", "9b", 0.0459, 0.7025, 0.3567], ["O", "9b", 0.0469, 0.3439, 0.1067], ["O", "9b", 0.0469, 0.3436, 0.6066], ["O", "9b", 0.0471, 0.703, 0.8567]], "relaxed_in": "r²SCAN", "starting_structure": "an ordered model of a disordered alloy, made by putting other elements into a structure from the Materials Project or the Crystallography Open Database and relaxing it with the learned potential PET-OMat"}, "ground_state": {"method": "r²SCAN", "program": "dft", "energy_above_hull_meV_per_atom": 1, "magnetic_order": "none"}, "notes_on_the_results": {"notes": ["The conductivity would be 6% higher without four-phonon scattering, and unchanged in the relaxation-time approximation.", "Our own correction for the longest sound waves, which phono3py's mesh samples poorly, gives 7% of the conductivity.", "A separate calculation of its harmonic spectrum, by frozen waves, found no imaginary mode at its own wavevectors."]}, "run_times": {"this_property": ["Drawing of randomly displaced supercells: 4 s on 4 vCPUs (AMD EPYC).", "r²SCAN single point, 88 runs: from 6 s (60 atoms, 2×2×2 k-mesh) to 52 s (100 atoms, 2×2×2 k-mesh) on 16 vCPUs, summing to 20 min.", "r²SCAN single point, 8 runs: from 12 s (80 atoms, 3 k-points) to 17 s (60 atoms, 6 k-points) on 4 vCPUs (AMD EPYC), summing to 1.9 min.", "r²SCAN DFPT permittivity and Born charges with their ground state (20 atoms, 49 k-points, 49-point k-mesh for the density and further k-points of its own for the field's response): 16 s on 16 vCPUs (AMD EPYC).", "phono3py and FourPhonon, phonon Boltzmann transport with three-phonon scattering and randomly sampled four-phonon processes, after a fit of force constants to given forces (20 atoms, 441 three-phonon q-points): 8.2 min on 16 vCPUs (Intel Xeon).", "Together these used 7.7 vCPU-hours."]}}